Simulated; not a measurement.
{"formula": "SrAu3In6", "space_group": "P2_1/m", "property": "orbital make-up of the electronic states", "method": {"name": "r²SCAN, with Löwdin's projections of the states", "program": "our DFT code", "known_error": "In our tests on 61 crystals, our DFT code and VASP agreed within 0.05 eV on a centre and 1 point on a share nine times in ten, but another choice of orbitals often changes a share by 10 to 60% of itself, and typically moves a centre by 0.1 eV, or by 0.3 for an early metal's d and 0.7 for a metal's p."}, "notes": ["Our DFT code projects the states on free atoms' orbitals, made orthogonal by Löwdin's method, and our own script averages over energy, so counts and shares are approximate.", "A shell's centre is the mean energy of the middle 80% of its filled states, over all its element's atoms, and its marks are the means around their 10% and 90% points. Its count includes its share of the bonds, so a formally empty shell has one too.", "Energies are from the Fermi level, and states are counted down to −12 eV, or −17 for In 5s and In 5p. A shell may have gaps between its marks, so its centre is a mean and needn't be a level. Weight in a distant band can pull a mark far out, and the centre too.", "Densities of states are of both spins, and are converged to about 5%, except beside narrow peaks and in dips. Those at the Fermi level are averaged over about 0.1 eV, so beside a steep edge they take in its tail.", "The rest of the states lies in shells that aren't named, such as most elements' outer s, or in no orbital, as between the atoms. Most metals' empty p shells aren't projected on, so their neighbours' counts and shares take in part of that weight.", "The empty d shell of Sr is projected on for the shares, and not for the counts.", "The d shell of Sr is wide enough to take in part of the neighbours' states, so its weight at the Fermi level can be too high.", "These states are calculated without spin–orbit coupling, which would split Au 5d and In 5p."], "values": {"filled_shells": {"Au 5d": {"electrons_per_atom": 9.6, "centre_eV": -5.03, "lower_mark_eV": -6.0, "upper_mark_eV": -4.0}, "In 5s": {"electrons_per_atom": 1.3, "centre_eV": -5.27, "lower_mark_eV": -8.4, "upper_mark_eV": -1.3}, "In 5p": {"electrons_per_atom": 2.1, "centre_eV": -3.14, "lower_mark_eV": -7.2, "upper_mark_eV": -0.4}}, "states_at_the_fermi_level_per_eV_per_atom": 0.4, "mean_states_per_eV_per_atom_in_ranges_from_the_fermi_level": {"−1.5 to 0 eV": 0.42, "−0.3 to 0 eV": 0.42, "0 to 0.3 eV": 0.36, "0 to 1.5 eV": 0.32}, "shares_at_the_fermi_level_percent": {"In 5p": 62, "In 5s": 14, "Sr 4d": 10, "Au 5d": 6, "the rest": 8}, "states_at_the_fermi_level_per_eV_per_atom_of_its_element": {"Sr 4d": 0.41, "Au 5d": 0.081, "In 5s": 0.096, "In 5p": 0.41}}, "structure": {"cell": {"a": 10.086, "b": 4.62, "c": 10.441, "beta": 90.1}, "sites": [["Sr", "2e", 0.1004, 0.25, 0.2505], ["Au", "2e", 0.1244, 0.25, 0.6464], ["Au", "2e", 0.4799, 0.25, 0.319], ["Au", "2e", 0.7987, 0.25, 0.9669], ["In", "2e", 0.095, 0.25, 0.9159], ["In", "2e", 0.3919, 0.25, 0.5736], ["In", "2e", 0.4066, 0.25, 0.0514], ["In", "2e", 0.6624, 0.25, 0.7259], ["In", "2e", 0.7398, 0.25, 0.2343], ["In", "2e", 0.8757, 0.25, 0.5113]], "relaxed_in": "r²SCAN", "starting_structure": "a calculated one from the Alexandria database"}, "ground_state": {"method": "r²SCAN", "program": "our DFT code", "energy_above_hull_meV_per_atom": 51, "magnetic_order": "none"}, "notes_on_the_results": {"notes": ["Within 1.5 eV of the Fermi level the density of states, per eV and atom and averaged over about 0.1 eV, is highest (0.47) at −0.55 eV. Within 1.5 eV of the Fermi level it is lowest (0.25) at +1.15 eV."]}, "run_times": {"this_property": ["Our DFT code, r²SCAN single point with density of states, 2 runs (20 atoms, 128 k-points, 686-point k-mesh for the density of states): 2.8 min each on 16 vCPUs (Intel Xeon).", "Of these, the runs added for the analysis of the shells (methods run: r²SCAN) used 45 vCPU-minutes.", "Of these, the runs added for the analysis of the Fermi level (methods run: r²SCAN) used 44 vCPU-minutes.", "A calculation may also rest on runs that weren't added for it."]}}